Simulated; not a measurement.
{"formula": "LaCuSb2", "space_group": "P4/nmm", "property": "pair of antisites", "of": {"defect": "Cu and Sb on each other's sites", "charge": 0}, "method": {"name": "r²SCAN+rVV10 supercell, relaxed in a fixed cell", "program": "dft", "known_error": "It wasn't checked against measurement; in our tests larger cells changed it by up to 0.52 eV, and may change it by more where the two atoms aren't neighbours or leave their sites."}, "notes": ["Two nearby atoms of unlike elements, from among Cu, La and Sb, were exchanged in a supercell of 48 atoms that repeats every 9.8 Å, and all atoms were relaxed in the fixed cell.", "An element's sites are numbered in the order in which the structure lists them.", "The values leave out spin–orbit coupling."], "structure": {"origin_choice": 2, "cell": {"a": 4.361, "c": 10.405}, "sites": [["La", "2c", 0.25, 0.25, 0.2496], ["Cu", "2a", 0.75, 0.25, 0], ["Sb", "2b", 0.75, 0.25, 0.5], ["Sb", "2c", 0.25, 0.25, 0.8554]], "relaxed_in": "r²SCAN+rVV10", "starting_structure": "a calculated one from the Materials Project"}, "values": {"energy_to_exchange_two_nearby_atoms_eV": 3.55}, "ground_state": {"method": "r²SCAN+rVV10", "program": "dft", "energy_above_hull_meV_per_atom": 0, "magnetic_order": "none"}, "notes_on_the_results": {"notes": ["The cheapest pair that stays exchanged is Cu–Sb1 (5.20 Å), whose exchange takes 3.55 eV.", "The mean distance to the atoms that were nearest to each site goes from 2.65 to 3.12 Å with Sb on Cu's site (4 Sb, which end at 2.86 to 3.36 Å) and from 3.24 to 3.17 Å with Cu on Sb1's site (4 La and 4 Sb, which end at 2.73 to 3.58 Å). Those atoms are each site's nearest before the swap, and needn't be so afterwards. The distances that shorten by 0.4 Å or more, to under 3.6 Å, are 2 Cu–Sb from 3.08 to 2.63 Å, 1 Cu–Sb from 4.36 to 2.80 Å, 1 Cu–Sb from 4.29 to 2.95 Å, 2 Sb–Sb from 4.29 to 3.32 Å and 1 Sb–Sb from 4.29 to 3.55 Å. In all, 2 Sb and 1 Cu move by 0.6 to 1.3 Å.", "One Cu lies 6.9 Å away, about as far as the supercell reaches, yet its bond to one Cu, which is 4.4 Å from the defect, goes from 3.08 to 2.88 Å. So the distortion may be that of the defect and its copies together, and a lone one's may differ. A learned potential (PET-OMat) gave DFT its first guesses, and found no other low minimum by pushing the atoms around this pair, leaving aside any in which it goes back. Also relaxed: La–Sb1 (3.40 Å), 0.18 eV higher; Cu–Sb2 (5.10 Å), 0.99 eV higher; Cu–La (5.52 Å), 1.90 eV higher. Part of that comparison is only on the relaxation's coarser k-points. Cu–Sb2 (2.65 Å) and Cu–La (3.39 Å) don't count, since on relaxing one of the two atoms goes back to its own site. But the exchange of Cu–Sb2 (2.65 Å) then leaves another defect, with an atom of Cu 4.4 Å from the nearest Cu site. That takes only about 0.6 eV, on the relaxation's k-points and with no further check, so the crystal may disorder more easily than its swap suggests. A further pair was relaxed only with that potential, which puts La–Sb2 (3.27 Å) higher, though it can misrank them."]}, "run_times": {"this_property": ["The learned potential PET-OMat, relaxations of a supercell with an antisite pair, 2 runs (48 atoms): 47 s (5 defect positions) and 56 s (2 defect positions) on 16 vCPUs.", "r²SCAN+rVV10 relaxation in a fixed cell, 9 runs (48 atoms, 12 k-points): from 58 s (5 steps) to 3.8 min (24 steps) on 16 vCPUs (AMD EPYC), summing to 18 min.", "r²SCAN+rVV10 single point, 16 runs (48 atoms): from 57 s (12 k-points, spin-polarised) to 4.4 min (120 k-points) on 16 vCPUs (AMD EPYC), summing to 27 min.", "r²SCAN+rVV10 single point, 2 runs (8 atoms): 12 s (72 k-points) and 83 s (720 k-points) on 4 vCPUs (AMD EPYC).", "Together these used 12 vCPU-hours.", "Its runs, timed or not, include those on the perfect crystal."]}}